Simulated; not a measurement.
{"formula": "CoNi3", "space_group": "Pm-3m", "property": "orbital make-up of the electronic states", "method": {"name": "r²SCAN, with Löwdin's projections of the states", "program": "our DFT code", "known_error": "In our tests on 61 crystals, our DFT code and VASP agreed within 0.05 eV on a centre and 1 point on a share nine times in ten, but another choice of orbitals often changes a share by 10 to 60% of itself, and typically moves a centre by 0.1 eV, or by 0.3 for an early metal's d and 0.7 for a metal's p."}, "notes": ["Our DFT code projects the states on free atoms' orbitals, made orthogonal by Löwdin's method, and our own script averages over energy, so counts and shares are approximate.", "A shell's centre is the mean energy of the middle 80% of its filled states, over all its element's atoms, and its marks are the means around their 10% and 90% points. Its count includes its share of the bonds, so a formally empty shell has one too.", "Energies are from the Fermi level, and states are counted down to −12 eV. A shell may have gaps between its marks, so its centre is a mean and needn't be a level. Weight in a distant band can pull a mark far out, and the centre too.", "Densities of states are of both spins, and are converged to about 5%, except beside narrow peaks and in dips. Those at the Fermi level are averaged over about 0.1 eV, so beside a steep edge they take in its tail.", "The rest of the states lies in shells that aren't named, such as most elements' outer s, or in no orbital, as between the atoms. Most metals' empty p shells aren't projected on, so their neighbours' counts and shares take in part of that weight.", "The remaining notes are on the crystal's structure and ground state.", "r²SCAN puts the magnetic metals Cr, Fe and Co too low in energy beside many of their compounds, so one that has been made can seem unstable, most of all where that element is among its competing phases.", "r²SCAN can give a metal moments that are too large, or that the real one lacks, and can choose the wrong order."], "structure": {"cell": {"a": 3.492}, "sites": [["Co", "1a", 0, 0, 0], ["Ni", "3c", 0, 0.5, 0.5]], "relaxed_in": "r²SCAN", "starting_structure": "a calculated one from the Materials Project"}, "values": {"filled_shells": {"Co 3d": {"electrons_per_atom": 7.7, "centre_eV": -2.77, "lower_mark_eV": -4.9, "upper_mark_eV": -0.6}, "Ni 3d": {"electrons_per_atom": 8.8, "centre_eV": -2.49, "lower_mark_eV": -4.5, "upper_mark_eV": -1.0}}, "states_at_the_fermi_level_per_eV_per_atom": 1.27, "mean_states_per_eV_per_atom_in_ranges_from_the_fermi_level": {"−1.5 to 0 eV": 1.49, "−0.3 to 0 eV": 1.04, "0 to 0.3 eV": 1.05, "0 to 1.5 eV": 0.84}, "shares_at_the_fermi_level_percent": {"Ni 3d": 57, "Co 3d": 35, "the rest": 8}, "states_at_the_fermi_level_per_eV_per_atom_of_its_element": {"Co 3d": 1.77, "Ni 3d": 0.97}}, "ground_state": {"method": "r²SCAN", "program": "our DFT code", "energy_above_hull_meV_per_atom": 29, "magnetic_order": "ferromagnetic"}, "notes_on_the_results": {"notes": ["Within 1.5 eV of the Fermi level the density of states, per eV and atom and averaged over about 0.1 eV, is highest (3.50) at −1.40 eV. It stays above half of that from −2.43 to −1.12 eV, which reaches beyond those 1.5 eV. Within 1.5 eV of the Fermi level it is lowest (0.33) at the upper end of that range.", "The remaining notes are on the crystal's structure and ground state.", "Another structure of this formula, one built by analogy with a form of CoPt₃, in space group R-3m, lies 13 meV per atom below the crystal."]}, "run_times": {"this_property": ["Our DFT code, r²SCAN single point with density of states, 2 runs (4 atoms, 19×19×19 k-mesh for the density of states, spin-polarised): 40 s (10×10×10 k-mesh) and 61 s (15×15×15 k-mesh) on 4 vCPUs (Intel Xeon)."]}}